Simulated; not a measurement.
{"formula": "DyWB4", "space_group": "Pbam", "property": "effective masses", "method": {"name": "r²SCAN without spin–orbit coupling or phonons, as the bare bands' conductivity masses, averaged over each edge's carriers at 300 K", "program": "Our DFT code and BoltzTraP2 26.3.1", "known_error": "We have no test with 4f electrons in the core, and in our tests on two lead chalcogenides, of whose gaps spin–orbit coupling takes much, masses without it were about four times the measured ones or more."}, "notes": ["A carrier's mass is the harmonic mean over directions.", "The distance to the next band is the least at one k-point, among the states within 0.1 eV of the edge.", "Spin–orbit coupling on its heavy atoms can change the masses markedly.", "Real 4f levels, which are left out, can lie within the gap, and then take the place of a band edge.", "Spin–orbit coupling splits a degenerate valence top, and can make the holes' density-of-states mass lighter.", "Coordinates of k are in the reciprocal axes of the conventional cell.", "The remaining notes are on the crystal's structure and ground state.", "Dy is calculated as trivalent, with its 4f electrons held in the core, so their moment and levels are left out. Its PAW file is pslibrary's, regenerated with an added f projector that was set by agreement with VASP.", "In an intermetallic compound, boride, carbide or silicide of a transition metal, the gap in r²SCAN can be too wide as well as too narrow.", "The ground state's values with spin–orbit coupling are our DFT code's without it, plus the changes that VASP finds in r²SCAN, since our DFT code can't add it with our PAW files that hold 4f electrons in the core."], "caution": "Some of these results are doubtful; see the notes after them.", "values": {"electron_mass_mₑ": 0.5, "electron_masses_by_direction_mₑ": {"along c": 0.38, "along a": 0.49, "along b": 0.77}, "electron_density_of_states_mass_mₑ": 1.6, "effective_density_of_conduction_states_at_300_K_per_cm3": 5.3e+19, "conduction_bottom_at": "near k = (0.38, 0, 0.11)", "distance_to_the_next_conduction_band_eV": 0.12, "hole_mass_mₑ": 0.36, "hole_masses_by_direction_mₑ": {"along c": 0.15, "along a": 0.86, "along b": 2.5}, "hole_density_of_states_mass_mₑ": 1.1, "effective_density_of_valence_states_at_300_K_per_cm3": 3.1e+19, "valence_top_at": "zone-boundary point k = (0.5, 0, 0)", "distance_to_the_next_valence_band_eV": 0.0}, "structure": {"cell": {"a": 6.021, "b": 11.636, "c": 3.617}, "sites": [["Dy", "4g", 0.1273, 0.1494, 0], ["W", "4g", 0.1299, 0.416, 0], ["B", "4h", 0.0239, 0.6931, 0.5], ["B", "4h", 0.1137, 0.5473, 0.5], ["B", "4h", 0.1339, 0.9681, 0.5], ["B", "4h", 0.2136, 0.8138, 0.5]], "relaxed_in": "r²SCAN", "starting_structure": "a calculated one from the Materials Project"}, "ground_state": {"method": "r²SCAN", "program": "our DFT code", "energy_above_hull_meV_per_atom": 0, "magnetic_order_without_4f_moments": "none"}, "notes_on_the_results": {"notes": ["Two bands meet at the valence top.", "Spin–orbit coupling, which is left out, may take much of so narrow a gap or invert it, which would make these masses false."]}, "run_times": {"this_property": ["Our DFT code, r²SCAN single point with band energies, 6 runs (24 atoms, 135 k-points): from 9 s (bands at 50 k-points) to 26 s (bands at 320 k-points) on 16 vCPUs (AMD EPYC), summing to 98 s.", "Our DFT code, r²SCAN single point with band energies (24 atoms, 135 k-points, bands at 1 k-point): 17 s on 4 vCPUs (AMD EPYC).", "BoltzTraP2, band interpolation and Boltzmann transport (24 atoms, 5 bands, 760 irreducible k-points): 19 s on 4 vCPUs (Intel Xeon).", "Together these used 29 vCPU-minutes."]}}